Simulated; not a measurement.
{"formula": "TiV3In2C2", "space_group": "P3m1", "property": "magnetic moments under pressure", "method": {"name": "r²SCAN, from cells of slightly less and more volume with the shape and atoms relaxed, at 0 K", "program": "dft", "known_error": "In our tests of r²SCAN on three strongly magnetic metals, the net moment's fall with pressure was within 12% of the measured one in two of them, but three times too small in YFe₂, and in 29 crystals whose d ln m/d ln V was 1 or more, another meta-GGA found no magnetic order in half, and typically differed by a factor of two in the rest."}, "caution": "The crystal's structure or ground state is in some doubt; see the notes after the results.", "values": {"log_moment_slope_with_log_volume": 14.1, "hydrostatic_bulk_modulus_GPa": 139}, "structure": {"cell": {"a": 3.041, "c": 13.674}, "sites": [["Ti", "1a", 0, 0, 0], ["V", "1a", 0, 0, 0.3485], ["V", "1b", "1/3", "2/3", 0.4998], ["V", "1b", "1/3", "2/3", 0.8402], ["In", "1a", 0, 0, 0.6701], ["In", "1b", "1/3", "2/3", 0.1784], ["C", "1c", "2/3", "1/3", 0.4239], ["C", "1c", "2/3", "1/3", 0.9165]], "relaxed_in": "r²SCAN", "starting_structure": "a calculated one from the Open Quantum Materials Database"}, "ground_state": {"method": "r²SCAN", "program": "dft", "energy_above_hull_meV_per_atom": 5, "magnetic_order": "antiferromagnetic"}, "notes_on_the_results": {"notes": ["With 2% less and more volume (steps of 0.02 in ln V), and the shape and atoms relaxed, in the same magnetic order, the pressure changes by +2.99 and −2.57 GPa, which is a bulk modulus of 139 GPa. Each 1% of volume changes a by 0.37% and c by 0.26%.", "The integral of the spin density's size, which is 0.19 μB per atom, changes by −30.35% when squeezed and by +26.15% when stretched, so d ln m/d ln V is 14.12.", "The remaining notes are on the crystal's structure and ground state.", "DFT often gives a metal weak moments that the real one lacks, so this one's may not be real."]}, "run_times": {"this_property": ["r²SCAN relaxation in a fixed cell, 7 runs (16 atoms, 512 k-points, spin-polarised): from 22 s (3 steps) to 86 s (4 steps) on 16 vCPUs, summing to 5.8 min."]}}